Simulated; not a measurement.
{"film": "amorphous MgSiO₃", "guest": "Al", "charge": "0", "method": "Plane-wave PAW DFT in our DFT code, at Γ, in fixed periodic cells with one added atom of the guest. Many starts were proposed by a learned potential, and r²SCAN found every structure here, with a cutoff of 330 eV, coarse grids and a held total spin. Energies are single points at those structures, with a free spin and the program's search for lower electronic states, in r²SCAN, r²SCAN+rVV10 and PBEsol at 570 eV, and in HSE06 and DD-PBE0 at 510 eV. (The cutoffs are smooth, and the program's warnings quote their upper ends, 10% higher.) Another method may prefer another site, spin or path than r²SCAN's. DD-PBE0 is PBE0 with 1/ε∞ of exact exchange, here 0.4. A full shell with a wide gap was tested for a magnetic state only in r²SCAN. There is no spin–orbit coupling, and no thermal or zero-point term. A cell's highest filled and lowest empty Kohn–Sham levels are given where they lie at the guest, shifted for its images, which can put them outside the gap.", "cells": "The film is modelled by 5 periodic cells, with no surface, which were chosen from 8 for a low energy and a wide gap. They were quenched from the melt, with springs to keep hot anions from pairing: 5 by the learned potential NEP89, under 1 GPa, at a median of about 9 K/ps. The learned potential PET-MAD-S 1.6 then annealed each briefly and kept whichever of 210 or more local disturbances lowered it, and r²SCAN+rVV10 relaxed it to zero stress. This record uses 2 of them.", "check_against_measurements": "This film and charge haven't been checked. In the method's main check, which it missed, singly charged ions' barriers in SiO₂ and As₂Se₃ were about a quarter too low. Six looser comparisons were from 56% too low to 31% too high, and four disputed or doubtful measurements were missed by factors of 2 to 9.", "known_errors": "Cells' barriers scatter by a median 21% of their mean. A missed chain leaves a barrier too high, and a missed site too low. Searched twice as hard from another seed, 11 barriers under 2.8 eV moved by a mean of 7% (37% at worst). Higher ones are usually too high: 11 moved by a mean of 12% (39% at worst), mostly downwards. The RPA, at r²SCAN's structures, differed from 113 full shells' barriers by a mean of 4%, and VASP's r²SCAN from 14 barriers by 1%. In cells four times as large, 9 barriers at charge +1 moved by a mean of 1.4%, and 3 other saddles weren't found again. Real films have rarer and deeper traps, and other defects, than a few small cells do.", "film_alone": {"atoms_in_a_cell": {"Mg": 22, "O": 66, "Si": 22}, "density_g_per_cm3": 2.81, "r²SCAN_permittivity_at_Γ_as_a_median_of_three_cells": {"static": 7.14, "optical": 2.53}, "gap_at_Γ_eV": {"r²SCAN": 4.49, "r²SCAN+rVV10": 4.39, "PBEsol": 3.8, "HSE06": 5.57, "DD-PBE0": 7.84}}, "definitions": "A cell's barrier is the highest top on the lowest chain of hops found that takes the guest from its lowest site to a site at least 10 Å away, and counts from the lowest site. The search, in r²SCAN, pulled the guest from the low sites in many directions, ran elastic bands between some of them, converged the saddles that mattered, and relaxed to both sides of each. The other methods were run only at the first site and r²SCAN's one or two highest tops, so they can miss their own highest. It's that atom's own barrier, with no field and no other defect. The charge is the whole cell's, and the barrier has no correction for its images. The film's strain energy is that of its atoms as they stand, with the guest taken away, over the untouched film. Its lasting change compares the last site with the first, each emptied and relaxed. Two of the film's atoms count as bonded up to 0.33 Å over their covalent radii's sum, unless both are Si, Ge, B or P and they share two or more N, O or C neighbours. A bond is listed as broken or made only if their distance also changes by over 0.5 Å, and a metal's contacts with metals, Si or Ge aren't listed.", "this_charge's_mean_energy_over_the_stablest_at_mid-gap_eV": {"r²SCAN": 3.2, "HSE06": 4.31}, "methods_spread_percent_of_r²SCAN's": 7, "methods_agree_on_the_cells'_order": false, "by_cell": {"cell 1": {"search": "5 paths that a learned potential proposed, 557 pulls (40 of them drawing together atoms of the film that had lost a bond) and 27 bands met 311 sites and 59 converged saddles, in 27,019 force calls, of which the last 7,639 gained little or nothing.", "r²SCAN": {"lowest_site": {"film's_bonds_changed": {"broken": {"Mg–O": 14, "Si–O": 2}, "made": {"Mg–O": 12, "Si–O": 1}}, "neighbours_Å": "O 1.72, O 1.81, O 1.82, O 1.84", "guest's_Bader_charge_e": 2.59, "cell's_moment_μB": 1.0, "guest's_Hirshfeld_moment_μB": 0.02, "film's_strain_energy_eV": 10.61, "atoms_within_3.6_Å_of_the_guest_xyz": "O -0.91 -1.37 0.51; O -1.06 1.40 -0.45; O 0.75 -0.66 -1.52; O 1.07 0.47 1.42; Si 1.84 -1.89 -1.23; O 2.15 -1.97 0.33; Si 0.66 1.56 2.57; Si -1.95 1.62 -1.83; Si -1.17 -2.61 1.47; Mg -1.78 2.49 1.21; O -0.88 1.16 2.96; Mg 2.24 -1.15 2.14; O -2.03 0.23 -2.66; O 0.38 2.92 1.69; O 3.34 0.49 -0.50; Mg 2.13 0.26 -2.89"}, "highest_top": {"distance_from_the_lowest_site_Å": 5.4, "film's_bonds_changed_since_then": {"broken": {"Mg–O": 6}, "made": {"Mg–O": 9}}, "neighbours_Å": "O 1.81, O 1.84, O 1.85, Mg 2.77", "guest's_Bader_charge_e": 1.82, "cell's_moment_μB": 1.0, "guest's_Hirshfeld_moment_μB": 0.43, "highest_filled_level": {"over_the_film's_valence_edge_eV": 2.41, "share_on_the_guest": 0.28}, "film's_strain_energy_eV": 8.48, "atoms_within_3.6_Å_of_the_guest_xyz": "O -1.73 -0.53 -0.06; O 0.20 -0.29 1.81; O -0.66 1.53 -0.81; Si -2.20 0.89 -0.74; O -0.17 -1.25 -2.17; Mg -1.27 -2.27 -0.85; Mg 2.08 1.75 0.52; Si 1.84 -0.73 2.13; O 2.37 -1.50 0.82; Mg 0.60 1.89 -2.34; O 2.32 1.84 -1.50; Si -0.72 0.35 3.28; O 0.75 3.03 1.38; O 2.53 0.72 2.23; O 0.05 -3.46 -0.18; O -3.05 1.82 0.23; O -1.37 1.77 2.77"}, "hops": [{"top_eV": 1.14, "neighbours_at_the_top_Å": "O 1.75, O 1.80, O 1.80, O 1.81", "next_site_eV": 0.88, "neighbours_there_Å": "O 1.78, O 1.79, O 1.80, O 1.81", "guest_moves_Å": 0.1, "film's_largest_move_Å": 1.6}, {"top_eV": 2.92, "neighbours_at_the_top_Å": "O 1.72, O 1.78, O 1.91", "next_site_eV": 0.36, "neighbours_there_Å": "O 1.82, O 1.83, O 1.85, O 1.89, O 1.94", "guest_moves_Å": 3.9, "film's_largest_move_Å": 1.3, "lesser_sites_passed": 4}, {"top_eV": 3.37, "neighbours_at_the_top_Å": "O 1.81, O 1.84, O 1.85, Mg 2.77", "next_site_eV": 2.8, "neighbours_there_Å": "O 1.75, O 1.84, O 1.88, Mg 2.85, Mg 3.10", "guest_moves_Å": 3.6, "film's_largest_move_Å": 1.1, "lesser_sites_passed": 3}, {"top_eV": 3.1, "neighbours_at_the_top_Å": "O 1.75, O 1.83, O 2.41, O 2.43, Mg 2.90, Mg 3.11", "next_site_eV": 0.39, "neighbours_there_Å": "O 1.78, O 1.80, O 1.80, O 1.81", "guest_moves_Å": 1.8, "film's_largest_move_Å": 1.7}, {"top_eV": 1.41, "neighbours_at_the_top_Å": "O 1.79, O 1.79, O 1.82", "next_site_eV": 0.35, "neighbours_there_Å": "O 1.77, O 1.78, O 1.79, O 1.79", "guest_moves_Å": 1.8, "film's_largest_move_Å": 0.5}, {"top_eV": 2.43, "neighbours_at_the_top_Å": "O 1.78, O 1.79, O 1.80, O 1.86", "next_site_eV": 1.96, "neighbours_there_Å": "O 1.80, O 1.85, O 1.87, O 2.07", "guest_moves_Å": 1.4, "film's_largest_move_Å": 1.2, "lesser_sites_passed": 1}], "film's_bonds_changed_at_the_end": {"broken": {"Mg–O": 8, "Si–O": 1}, "made": {"Mg–O": 7, "Si–O": 1}}, "lasting_change_in_the_film_eV": -0.55}}, "cell 2": {"search": "9 paths that a learned potential proposed, 1274 pulls (146 of them drawing together atoms of the film that had lost a bond) and 23 bands met 473 sites and 116 converged saddles, in 49,951 force calls, of which the last 14,520 gained little or nothing.", "r²SCAN": {"lowest_site": {"film's_bonds_changed": {"broken": {"Mg–O": 6, "Si–O": 2}, "made": {"Mg–O": 7}}, "neighbours_Å": "O 1.69, O 1.72, O 1.77, O 1.80", "guest's_Bader_charge_e": 2.58, "cell's_moment_μB": 1.0, "guest's_Hirshfeld_moment_μB": 0.02, "highest_filled_level": {"over_the_film's_valence_edge_eV": 2.43, "share_on_the_guest": 0.01}, "lowest_empty_level": {"over_the_film's_valence_edge_eV": 4.28, "share_on_the_guest": 0.01}, "film's_strain_energy_eV": 11.31, "atoms_within_3.6_Å_of_the_guest_xyz": "O -1.05 0.17 1.31; O -0.48 -1.54 -0.61; O 1.73 0.18 0.34; O 0.15 0.91 -1.54; Mg 2.22 0.69 -1.63; Si -1.08 1.09 -2.58; Si 2.55 -1.08 1.19; Si -1.55 1.29 2.33; Si -0.63 -3.03 -0.01; O -2.40 0.31 -2.14; Mg -2.41 -1.68 -1.66; O -0.47 2.51 2.31; O 1.90 -0.93 2.83; O -0.59 -3.10 1.62"}, "highest_top": {"distance_from_the_lowest_site_Å": 4.3, "film's_bonds_changed_since_then": {"broken": {"Mg–O": 2, "Si–O": 1}, "made": {"Mg–O": 2, "Si–O": 3}}, "neighbours_Å": "O 1.83, O 2.43", "guest's_Bader_charge_e": 1.02, "cell's_moment_μB": 1.0, "guest's_Hirshfeld_moment_μB": 0.02, "film's_strain_energy_eV": 2.88, "atoms_within_3.6_Å_of_the_guest_xyz": "O -1.40 0.09 1.17; O 1.02 -1.56 1.56; O -1.87 0.29 -2.03; Si -1.44 1.62 1.79; Mg -0.86 -1.65 2.24; O 1.25 -0.41 -2.71; O -1.14 2.72 0.63; O -0.10 1.51 2.73; Mg 1.92 -2.57 -0.04; O 0.44 2.09 -2.56; Mg 0.02 3.20 -0.95; Mg -1.21 -1.57 -2.71; O -0.78 -3.13 -1.34; Si 1.70 1.14 -2.87"}, "hops": [{"top_eV": 3.09, "neighbours_at_the_top_Å": "O 1.71, O 1.71, O 1.78, O 1.78", "next_site_eV": 0.91, "neighbours_there_Å": "O 1.72, O 1.73, O 1.77, O 1.82", "guest_moves_Å": 1.6, "film's_largest_move_Å": 4.0, "lesser_sites_passed": 2}, {"top_eV": 1.75, "top_is": "the highest point of a pull or a band, as no saddle converged", "neighbours_at_the_top_Å": "O 1.71, O 1.73, O 1.79, O 1.90", "next_site_eV": 1.32, "neighbours_there_Å": "O 1.75, O 1.77, O 1.84, O 1.98", "guest_moves_Å": 0.5, "film's_largest_move_Å": 0.8}, {"top_eV": 2.35, "neighbours_at_the_top_Å": "O 1.78, O 1.81, O 1.92, Mg 3.07", "next_site_eV": 1.51, "neighbours_there_Å": "O 1.79, O 1.80, Mg 2.81", "guest_moves_Å": 1.1, "film's_largest_move_Å": 1.3}, {"neighbours_at_the_top_Å": "O 1.83, O 2.43", "next_site_eV": 2.53, "neighbours_there_Å": "O 1.88, Mg 2.83", "guest_moves_Å": 4.1, "film's_largest_move_Å": 1.2, "lesser_sites_passed": 3}, {"top_eV": 3.0, "top_is": "the highest point of a pull or a band, as no saddle converged", "neighbours_at_the_top_Å": "O 1.85, O 2.26", "next_site_eV": 1.92, "neighbours_there_Å": "O 1.75, O 1.84, Si 2.50", "guest_moves_Å": 3.1, "film's_largest_move_Å": 1.3, "lesser_sites_passed": 2}, {"top_eV": 2.67, "neighbours_at_the_top_Å": "O 1.76, O 1.92, O 2.21, O 2.47, Si 2.48", "next_site_eV": 2.23, "neighbours_there_Å": "O 1.73, O 1.91, O 1.92, O 2.03, Si 2.46", "guest_moves_Å": 0.9, "film's_largest_move_Å": 1.4}], "film's_bonds_changed_at_the_end": {"broken": {"Mg–O": 4, "Si–O": 2}, "made": {"Mg–O": 5, "Si–O": 3}}, "lasting_change_in_the_film_eV": 0.66}}}, "doubts": ["Some of these results are doubtful; see the notes after them."], "notes_on_the_results": {"doubts": ["At the lowest site in cell 1, in r²SCAN, r²SCAN+rVV10, PBEsol, HSE06 and DD-PBE0, an electron lies in the film, away from the guest.", "At the lowest site in cell 1, the program questions the state or energy in HSE06 and DD-PBE0 (gap_may_close).", "At the highest top in cell 2, in r²SCAN, r²SCAN+rVV10, PBEsol, HSE06 and DD-PBE0, an electron lies in the film, away from the guest.", "In cell 2 the guest leaves the film damaged, so a lower way probably exists, which may be a collective one."]}, "run_times": ["further relaxations at one charge, in r²SCAN at the searches' cutoff, in our DFT code, 2 runs (111 atoms): 84 to 114 s each on one H200.", "a stretch of the search for hops, in r²SCAN at the searches' cutoff, in our DFT code, 6 runs (111 atoms): 621 to 2,897 s each on one H200.", "searches for saddles and their ends with a learned potential, and not DFT, 4 runs (111 atoms): 738 to 1,116 s each on one shared H100.", "saddles from proposed paths, in r²SCAN at the searches' cutoff, in our DFT code, 2 runs (111 atoms): 170 to 395 s each on one H200.", "bands that could complete a lower chain, in r²SCAN at the searches' cutoff, in our DFT code (111 atoms): 107 s on one H100.", "single points in r²SCAN, with the search for lower states, in our DFT code, 8 runs (110 to 111 atoms): 131 to 797 s each on 8 vCPUs (AMD EPYC, AMD EPYC 9755).", "single points in r²SCAN, then r²SCAN+rVV10, then PBEsol, with the search for lower states, in our DFT code, 5 runs (111 atoms): 154 to 470 s each on 8 vCPUs (AMD EPYC, AMD EPYC 9755).", "single points in HSE06, then DD-PBE0, with the search for lower states, in our DFT code, 2 runs (111 atoms): 29 to 33 s each on one H200.", "relaxations of the film with the guest taken out, in r²SCAN at the searches' cutoff, in our DFT code, 2 runs (110 atoms): 334 to 403 s each on 4 vCPUs (AMD EPYC, AMD EPYC 9755).", "a stretch of the search for hops, in r²SCAN at the searches' cutoff, in our DFT code, 2 runs (111 atoms): 1,172 to 4,220 s each on one H100.", "single points in HSE06, then DD-PBE0, with the search for lower states, in our DFT code, 3 runs (111 atoms): 25 to 40 s each on one H100."]}